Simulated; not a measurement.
{"formula": "Cu3TaS4", "space_group": "P-43m", "property": "electric field gradients and quadrupole couplings", "method": {"name": "r²SCAN", "program": "dft", "known_error": "In our tests on 74 crystals, 83 quadrupole couplings of various elements lay typically 10% from the measured ones, and within 25% four times in five, though small ones can be far off."}, "notes": ["The gradients are for atoms at rest. Vzz is the tensor's principal value of largest size. A coupling is the size of eQVzz/h, for the isotope's tabulated quadrupole moment Q (Stone, IAEA, INDC(NDS)-0833, 2021).", "Spin–orbit coupling is left out, which can move the gradients at and beside Ta. In our tests it moved some heavy elements' by next to nothing, and Bi's in Bi₂Se₃ by over half.", "The remaining notes are on the crystal's structure and ground state.", "r²SCAN puts Cu's and Ag's filled d levels too high, so such a compound's gap is typically 0.6 to 1.1 eV too narrow, and can close."], "structure": {"cell": {"a": 5.493}, "sites": [["Cu", "3c", 0, 0.5, 0.5], ["Ta", "1b", 0.5, 0.5, 0.5], ["S", "4e", 0.2576, 0.2576, 0.2576]], "relaxed_in": "r²SCAN", "starting_structure": "a calculated one from the Materials Project"}, "values": {"sites": {"Cu": {"Vzz_1e21_V_per_m2": -1.37, "asymmetry": 0.0, "Vzz_axis": "along ⟨100⟩", "isotope": "63Cu", "quadrupole_coupling_size_MHz": 7.3, "highest_NQR_line_MHz": 3.65}, "Ta": {"Vzz_1e21_V_per_m2": 0.0}, "S": {"Vzz_1e21_V_per_m2": -4.39, "asymmetry": 0.0, "isotope": "33S", "quadrupole_coupling_size_MHz": 7.37, "highest_NQR_line_MHz": 3.69}}}, "ground_state": {"method": "r²SCAN", "program": "dft", "energy_above_hull_meV_per_atom": 0, "magnetic_order": "none"}, "notes_on_the_results": {"notes": ["By Löwdin's projections, Cu's d orbitals hold 9.74 electrons, and dxy + dx²−y² − (dxz + dyz)/2 − dz² is +0.04, with z along the axis of Vzz. These counts move charge from anions to cations, so they compare only between sites with like neighbours, and to about 0.03 electron. A positive imbalance makes Vzz more positive, but uneven p orbitals, which aren't counted, often outweigh it."]}, "run_times": {"this_property": ["r²SCAN single point with electric field gradients (8 atoms, 256 k-points): 4 s on 4 vCPUs (AMD EPYC).", "r²SCAN single point (8 atoms, 256 k-points): 6 s on 4 vCPUs (AMD EPYC).", "Together these used 40 vCPU-seconds."]}}